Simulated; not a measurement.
{"material": "amorphous Ge₃₁As₂₈Se₄₁", "family": "infrared chalcogenide glasses", "design": {"base": "Se", "second": "As", "second_percent": 28, "third": "Ge", "third_percent": 31, "fourth": null, "fourth_percent": 0}, "nominal_atomic_percent": {"As": 28.0, "Ge": 31.0, "Se": 41.0}, "method": "One cell of this glass, which learned potentials quenched from the melt and DFT then relaxed. One cell's values scatter about the glass's. The melts were cooled under a load, which was chosen to bring six trial glasses near their measured densities. So fast a quench leaves more disorder than a real glass has, and the composition may really crystallise or unmix. VASP then calculated the cells in r²SCAN+rVV10 at one k-point, without spin. A cell counts as relaxed if no force is over 0.15 eV/Å. A learned potential proposes how the ions follow a strain or a field, and directions in which it slides are pinned. That can leave one cell's modulus a fifth too high. The moduli are Voigt's averages, an upper bound. Neighbours are counted within 0.4 Å of the sum of their covalent radii but not across four-membered rings, and their means are over the atoms. The mean bond length averages each kind of bond's median. The formation energy is from the elements' crystals and molecules, whose runs had their own cutoff and k-meshes, with no correction. The electrons' responses are plain r²SCAN's. The spectrum is of independent electrons on a finer mesh, with the empty bands raised by HSE06's shift. Tauc's line is fitted where α is 100,000 to 400,000 per cm. The index is at 1550 nm, from that spectrum alone. The index leaves out the defects' absorption, below the Tauc gap or under 0.25 eV in r²SCAN. A nearly gapless cell's index can be a fifth from the others'.", "check_against_measurements": {"summary": "Against measurements on chalcogenide films and glasses, this method's mean error, and its root-mean-square error in a change, were: density 3% low and 4% (32 cases, and 1 with no value); Young's modulus 14% low and 20% (32 cases); index 7% high and 11% (18 cases); dielectric constant κ 4% high and 24% (8 cases, and 2 with no value); Tauc gap 22% low and 29% (27 cases). Over amorphous materials of all sorts, they were 1% high and 2% for 50 bond lengths, and 1% high and 13% for 53 coordination numbers. Between like materials the Tauc gap did no better than predicting no change. There were too few cases to judge dielectric constant κ. No formation energy or thermal conductivity was compared.", "properties": {"density": {"bar": "met", "least_change_taken_as_resolved": "10%"}, "Young's modulus": {"bar": "missed, with an error in a change of 20%, against a bar of 13% and 44% for predicting no change", "least_change_taken_as_resolved": "22%"}, "refractive index": {"bar": "missed, with an error in a change of 11%, against a bar of 3.5% and 22% for predicting no change", "least_change_taken_as_resolved": "13%"}, "mean bond length": {"bar": "missed, with an error in a change of 2.7% among films, against a bar of 2% and 22% for predicting no change", "least_change_taken_as_resolved": "4%"}, "mean coordination number": {"bar": "missed, with an error in a change of 13% (15% among films), against a bar of 10% and 69% for predicting no change", "least_change_taken_as_resolved": "17%"}}, "failed": {"Tauc gap, between like materials": "an error in a change of 29%, against a bar of 9% and 24% for predicting no change"}}, "atoms_in_the_cell": {"As": 28, "Ge": 31, "Se": 41}, "density_g_per_cm3": 4.52, "youngs_modulus_gpa": 27.167, "mean_coordination": 2.92, "mean_bond_length_angstrom": 2.44, "formation_energy_ev_per_atom": -0.078, "static_dielectric_constant": 13.557, "refractive_index": 3.14, "tauc_gap_ev": 1.203, "bulk_modulus_gpa": 19.002, "shear_modulus_gpa": 10.766, "electronic_dielectric_constant": 8.936, "hse06_gap_between_levels_at_gamma_ev": 1.035, "failures": [], "structure_from_the_learned_potential": {"cubic_cell_side_angstrom": 13.979, "positions_angstrom": {"As": [[7.98, 13.129, 4.91], [12.544, 13.382, 11.717], [0.299, 9.489, 11.838], [3.061, 6.634, 6.112], [2.895, 11.665, 13.593], [12.525, 9.71, 1.473], [13.097, 7.648, 2.697], [9.001, 7.732, 1.303], [4.38, 8.311, 7.359], [1.678, 7.928, 0.755], [9.707, 5.58, 7.772], [9.991, 7.528, 9.249], [5.225, 7.075, 0.382], [13.166, 13.583, 0.113], [0.645, 2.896, 12.067], [0.632, 10.082, 0.208], [5.136, 4.683, 8.698], [2.035, 11.192, 11.283], [4.822, 11.032, 4.038], [9.603, 9.735, 2.692], [7.557, 6.318, 11.82], [13.799, 5.304, 5.719], [3.473, 8.087, 13.005], [5.828, 12.452, 5.799], [3.908, 3.48, 1.855], [6.263, 6.715, 7.794], [0.788, 7.4, 6.67], [4.655, 12.807, 10.307]], "Ge": [[13.576, 1.795, 8.799], [9.972, 6.215, 11.362], [7.534, 12.957, 2.522], [11.465, 6.046, 6.132], [10.92, 8.559, 13.924], [7.378, 8.062, 13.494], [7.222, 2.693, 2.024], [0.497, 4.025, 7.796], [1.612, 13.687, 0.148], [7.061, 10.015, 10.384], [5.18, 4.621, 0.007], [7.04, 13.502, 9.989], [2.171, 0.124, 6.234], [4.348, 7.153, 2.669], [12.036, 12.145, 3.312], [2.76, 5.264, 8.158], [12.32, 10.928, 11.451], [11.19, 4.176, 9.063], [13.865, 8.728, 4.803], [13.194, 2.083, 13.97], [2.485, 11.512, 5.788], [5.98, 1.247, 12.848], [5.7, 9.098, 5.413], [2.73, 6.01, 11.89], [5.163, 1.561, 7.138], [7.555, 7.66, 9.729], [0.479, 1.439, 3.26], [10.901, 7.952, 3.761], [10.537, 1.227, 2.111], [8.852, 10.837, 4.799], [13.947, 12.11, 8.569]], "Se": [[5.726, 3.869, 3.363], [9.004, 2.376, 3.507], [8.479, 11.683, 9.456], [11.807, 6.669, 12.824], [13.684, 13.903, 7.041], [13.274, 5.189, 9.585], [2.857, 8.975, 2.631], [4.888, 10.54, 9.62], [0.748, 13.274, 10.651], [9.747, 12.993, 1.513], [2.276, 6.986, 9.803], [4.436, 4.326, 11.761], [0.455, 11.026, 4.349], [5.398, 3.802, 6.48], [11.025, 11.562, 5.479], [4.992, 12.777, 12.704], [10.042, 3.852, 11.096], [6.368, 10.96, 2.067], [7.498, 3.923, 0.003], [0.931, 5.028, 13.138], [10.087, 5.789, 4.158], [2.514, 1.595, 12.94], [7.215, 1.202, 8.277], [7.815, 9.51, 6.486], [4.806, 0.501, 5.012], [11.967, 10.948, 9.058], [2.736, 5.386, 2.67], [3.12, 1.071, 8.256], [11.34, 2.174, 7.885], [1.954, 13.713, 2.514], [1.765, 10.725, 7.991], [10.236, 10.267, 12.361], [6.869, 10.242, 12.796], [12.166, 0.814, 3.922], [6.093, 0.652, 1.428], [10.849, 2.531, 0.143], [6.278, 7.261, 3.986], [11.626, 8.532, 6.042], [0.187, 3.271, 1.86], [8.065, 0.442, 11.929], [1.599, 2.248, 5.156]]}}, "structure_relaxed_by_dft": {"cubic_cell_side_angstrom": 14.074, "positions_angstrom": {"As": [[8.065, 13.386, 4.971], [12.604, 13.597, 11.766], [0.123, 9.544, 12.27], [3.024, 6.864, 6.132], [2.966, 11.622, 13.789], [12.268, 9.786, 1.546], [13.102, 7.75, 2.656], [9.272, 7.341, 0.985], [4.384, 8.518, 7.393], [1.773, 8.109, 0.807], [9.791, 5.706, 7.694], [9.993, 7.613, 9.185], [5.229, 7.036, 0.384], [13.328, 13.695, 0.045], [0.718, 2.974, 12.125], [0.497, 10.201, 0.511], [5.073, 4.855, 8.714], [2.296, 10.478, 11.654], [4.9, 11.187, 4.121], [9.269, 9.303, 2.6], [7.645, 6.318, 11.735], [13.952, 5.494, 5.697], [3.41, 8.47, 12.963], [5.963, 12.629, 5.873], [4.071, 3.479, 1.959], [6.233, 6.884, 7.794], [0.729, 7.619, 6.689], [4.625, 12.888, 10.507]], "Ge": [[13.607, 1.944, 8.749], [10.058, 6.269, 11.283], [7.664, 13.034, 2.604], [11.596, 6.145, 6.083], [10.992, 8.564, 13.842], [7.428, 7.858, 13.6], [7.378, 2.619, 1.945], [0.567, 4.152, 7.763], [1.67, 13.695, 14.031], [7.131, 10.093, 10.546], [5.26, 4.651, 0.057], [6.989, 13.605, 10.122], [2.061, 0.058, 6.32], [4.557, 7.151, 2.702], [11.815, 11.898, 4.048], [2.732, 5.49, 8.199], [12.434, 11.119, 11.643], [11.271, 4.25, 8.946], [13.829, 8.827, 4.77], [13.383, 2.087, 14.026], [2.423, 11.585, 5.85], [5.968, 1.254, 13.016], [5.806, 9.272, 5.487], [2.738, 6.245, 12.009], [5.057, 1.584, 7.241], [7.557, 7.767, 9.74], [0.528, 1.281, 3.146], [10.815, 7.818, 3.644], [10.673, 1.01, 1.961], [9.145, 11.07, 4.931], [0.036, 12.273, 8.805]], "Se": [[6.037, 3.933, 3.311], [9.231, 2.31, 3.332], [8.534, 11.836, 9.688], [12.006, 6.842, 12.521], [13.733, 13.971, 7.15], [13.359, 5.213, 9.568], [3.033, 8.993, 2.697], [4.994, 10.675, 9.689], [0.732, 13.468, 10.761], [9.743, 12.952, 1.372], [2.218, 7.148, 9.892], [4.443, 4.546, 11.866], [0.325, 11.149, 4.42], [5.256, 3.838, 6.55], [10.963, 12.145, 6.287], [5.056, 12.7, 12.877], [10.149, 3.892, 10.993], [6.403, 11.079, 2.172], [7.508, 3.654, 13.863], [0.976, 5.098, 13.234], [10.361, 5.537, 4.115], [2.594, 1.598, 13.005], [7.113, 1.211, 8.378], [7.793, 9.86, 6.665], [4.766, 0.541, 5.115], [12.207, 10.951, 9.255], [2.932, 5.364, 2.847], [3.031, 1.016, 8.347], [11.467, 2.356, 7.586], [2.071, 13.762, 2.364], [1.845, 10.923, 8.108], [10.298, 10.404, 12.443], [6.941, 10.1, 12.972], [12.312, 0.556, 3.751], [6.148, 0.601, 1.498], [11.023, 2.439, 0.07], [6.412, 7.396, 4.131], [11.563, 8.658, 5.917], [0.241, 3.213, 1.869], [8.043, 0.49, 12.016], [1.504, 2.108, 5.119]]}}, "run_times": ["melt and quench on a learned NEP in LAMMPS, and an anneal on PET-MAD-S 1.6, 6 runs (100 atoms): 969 to 1,004 s each on 4 vCPUs (AMD EPYC).", "r²SCAN+rVV10 relaxation in VASP, 6 runs (100 atoms): 350 to 1,222 s each on 16 vCPUs (AMD EPYC, Intel Xeon).", "r²SCAN response to a field in VASP, 4 runs (100 atoms): 1,641 to 2,523 s each on 16 vCPUs (AMD EPYC, Intel Xeon).", "r²SCAN+rVV10 force constants in VASP, 4 runs (100 atoms): 424 to 540 s each on 16 vCPUs (AMD EPYC, Intel Xeon).", "r²SCAN+rVV10 elastic constants in VASP, 6 runs (100 atoms): 616 to 1,105 s each on 16 vCPUs (AMD EPYC, Intel Xeon).", "HSE06 levels in VASP, 4 runs (100 atoms): 119 to 203 s each on 16 vCPUs (AMD EPYC, Intel Xeon).", "r²SCAN optical spectrum in VASP, 4 runs (100 atoms): 379 to 738 s each on 16 vCPUs (AMD EPYC)."]}